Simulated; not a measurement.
{"formula": "SnTaS2", "space_group": "P6_3/mmc", "property": "Bader charges", "method": {"name": "r²SCAN, with Bader's analysis of the density", "program": "our DFT code", "known_error": "In our tests on over 100 crystals, our DFT code's and VASP's mean charges of an element differed by 0.01 e in the median, and by about 0.3 e at most, in perchlorates, where our DFT code's match a calculation with all the electrons."}, "notes": ["A Bader charge is not an oxidation state: in a salt it's usually smaller, and in an alloy it also counts how the atoms share the space.", "Our own script averages the atoms' charges, and gives any maximum of the density on a bond between two like atoms of a non-metal or metalloid to those atoms.", "Electrons between the atoms, as in an electride, count as an atom's unless the density has a maximum there.", "The values leave out spin–orbit coupling."], "structure": {"cell": {"a": 3.328, "c": 17.54}, "sites": [["Sn", "2a", 0, 0, 0], ["Ta", "2c", "1/3", "2/3", 0.25], ["S", "4e", 0, 0, 0.1616]], "relaxed_in": "r²SCAN", "starting_structure": "a measured one from the Crystallography Open Database"}, "values": {"mean_charges_e": {"Sn": 0.41, "Ta": 1.69, "S": -1.05}, "mean_basin_volumes_Å3": {"Sn": 27.5, "Ta": 13.1, "S": 21.8}}, "ground_state": {"method": "r²SCAN", "program": "our DFT code", "energy_above_hull_meV_per_atom": 2, "magnetic_order": "none"}, "notes_on_the_results": {"notes": ["The remaining notes are on the crystal's structure and ground state.", "Spin–orbit coupling takes the ground state's density of states at the Fermi level from 0.25 to 0.31 per eV per atom."]}, "run_times": {"this_property": ["Our DFT code, r²SCAN single point with Bader charges (8 atoms, 675 k-points): 15 s on 4 vCPUs (AMD EPYC)."]}}